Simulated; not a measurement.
{"formula": "AlN", "space_group": "Fm-3m", "property": "point defect", "of": {"defect": "interstitial Al"}, "method": {"name": "HSE06 supercell at one k-point, with the atoms held where r²SCAN left them after a search in PBEsol, and corrected for its size", "program": "VASP 6.6.1, with our DFT code for the band gap and the permittivities, and pydefect 0.10.1 for the correction", "known_error": "This sort of defect wasn't checked systematically, but donors' levels deeper than 0.1 eV were 0.3 eV from measured ones on average, and anion vacancies' 0.5 eV."}, "notes": ["Each charge's spin was chosen at a k-point that splits degenerate levels, and in PBEsol unless another came close there, so a higher one may be the true one. Only the nearest neighbours are listed, so longer bonds may be left out.", "The remaining notes are on the crystal's structure and ground state.", "A real form can lie above another if it is made at high pressure or temperature. DFT can also misrank two forms, as r²SCAN puts rutile above anatase, and hcp Co above bcc.", "The gap in r²SCAN is typically 20 to 30% too narrow, by our tests."], "caution": "Some of these results are doubtful; see the notes after them.", "structure": {"cell": {"a": 4.038}, "sites": [["Al", "4a", 0, 0, 0], ["N", "4b", 0.5, 0.5, 0.5]], "relaxed_in": "r²SCAN", "starting_structure": "a calculated one from the Materials Project"}, "values": {"host_band_gap_eV": 6.06, "stable_charges": [3, 2, 1, -1, -2, -3], "transition_levels": [{"charges": "+3/+2", "above_valence_band_eV": 3.01, "below_conduction_band_eV": 3.05}, {"charges": "+2/+1", "above_valence_band_eV": 3.82, "below_conduction_band_eV": 2.24}, {"charges": "+1/-1", "above_valence_band_eV": 5.0, "below_conduction_band_eV": 1.06}, {"charges": "-1/-2", "above_valence_band_eV": 5.79, "below_conduction_band_eV": 0.27}, {"charges": "-2/-3", "above_valence_band_eV": 5.84, "below_conduction_band_eV": 0.22}]}, "ground_state": {"method": "r²SCAN", "program": "our DFT code", "energy_above_hull_meV_per_atom": 169, "magnetic_order": "none"}, "notes_on_the_results": {"notes": ["Charges from +3 to −3 were calculated, in a supercell of 78 atoms whose images lie 9.5 Å apart. There, at one mean-value k-point, away from Γ, VASP relaxed 13 defect structures with PBEsol, and then, with r²SCAN, the best at each charge that the defect held. A relaxation stops, often at its first step in the second functional, once it is predicted to gain under 4 meV more in the first or 8 meV in the second, and that gain is counted. One that runs out of steps may have up to 50 meV left. The size correction (after Kumagai and Oba) uses a static permittivity of 17.9.", "VASP then ran HSE06 on seven of the defect's structures and on the perfect cell, with the atoms held. Those are the states that were stable in r²SCAN or might become so, and the hybrid hasn't tested any other charge. The valence-band top is the perfect cell's highest level, moved by r²SCAN's step from its k-point to the true top, and the gap of 6.1 eV is HSE06's by our DFT code.", "As the Fermi level rises through the gap, the defect's charge goes from +3 to +2, then +1, then −1, then −2, then −3. (+3/+2) lies 3.01 eV above the valence-band top and 3.05 eV below the conduction-band bottom. (+2/+1) lies 3.82 eV above the valence-band top and 2.24 eV below the conduction-band bottom. (+1/−1) lies 5.00 eV above the valence-band top and 1.06 eV below the conduction-band bottom. It takes more than one electron at once (negative U), and there the charge 0 lies 0.12 eV higher. (−1/−2) lies 5.79 eV above the valence-band top and 0.27 eV below the conduction-band bottom. (−2/−3) lies 5.84 eV above the valence-band top and 0.22 eV below the conduction-band bottom.", "At a charge of +3, it has 4 N at 1.76 Å. At a charge of +2, with one unpaired electron and 56% of the atoms' spin on two Al, it has 4 N at 1.78 to 2.06 Å and 1 Al at 2.15 Å, and one Al atom has moved 0.9 Å away from it. At a charge of +1, it has 3 N at 1.81 Å and 1 Al at 2.06 Å, and one Al atom has moved 1.0 Å away from it. At a charge of −1, it has 4 N at 1.88 to 2.15 Å and 2 Al at 2.14 Å. At a charge of −2, with one unpaired electron and 69% of the atoms' spin on four Al and two N, it has 4 N at 1.86 to 2.20 Å and 2 Al at 2.15 Å, and 2 Al atoms have moved 0.7 Å away from it.", "Where this defect's charge is −3, an atom has left its site, or a carrier lies some way off, so the defect has no clear centre. The size correction's point charge is then put at whichever of several places, among the defect's parts, makes the correction largest. One point charge describes so extended a defect only roughly, so that energy and its levels are less sure.", "That near the conduction-band bottom, and at so high a charge, (−1/−2) and (−2/−3) may not lie in the gap at all, given the error of the correction for the cell's size. At a charge of −3, besides the usual starting structures, one of the structures began with this Al in the void that it takes at a charge of +1. No such starting structure gave a lower state that holds its charge.", "The charge −2 is stable by only 0.02 eV, which is within this method's error, so it may not be stable at all. HSE06 often makes so wide a gap too narrow, by a few tenths of an eV or, in the widest, by over 2 eV, so levels may lie further from one edge or both than is given, and one just inside the true gap may be missed.", "The remaining notes are on the crystal's structure and ground state.", "The crystal lies 169 meV per atom above another structure of this formula, a measured one (COD 9008860) in space group P6_3mc."]}, "run_times": {"this_property": ["Our DFT code, r²SCAN single point (2 atoms, 8×8×8 k-mesh): 4 s on 4 vCPUs (Intel Xeon).", "Our DFT code, HSE06 single point with band energies (2 atoms, 7×7×7 k-mesh, bands at 1 k-point): 4 s on 16 vCPUs (AMD EPYC).", "Our DFT code, r²SCAN single point with band energies (2 atoms, 10×10×10 k-mesh, bands at 4 k-points): 2 s on 4 vCPUs (AMD EPYC).", "Our DFT code, r²SCAN DFPT Γ-point phonons, permittivity and Born charges with their ground state (2 atoms, 8×8×8 k-mesh, further k-points of its own for the field's response): 5 s on 4 vCPUs (AMD EPYC).", "pydefect, finite-size charge corrections, 23 runs: 2 to 3 s each on 4 vCPUs, summing to 54 s.", "Its runs, timed or not, include those on the perfect crystal, and the semilocal search for the defect's structures."]}}